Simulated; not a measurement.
{"material": "amorphous Ga₁₇Te₇₇Se₆", "nominal_atomic_percent": {"Ga": 17.0, "Se": 6.0, "Te": 77.0}, "how_its_cells_were_made": "A learned potential (a NEP) cooled 6 melts of about 100 atoms (starting temperature 1200 K) at 0.7 K/ps, under 0.3 GPa, and another, PET-MAD, annealed them. VASP, in r²SCAN+rVV10 without spin, then relaxed each glass's atoms and volume at 0 K. The melts were cooled under a load, which was chosen to bring six trial glasses near their measured densities. So fast a quench leaves more disorder than a real glass has, and the composition may really crystallise or unmix.", "cell": "Number 2 of 6. One cell's values scatter about the glass's.", "atoms_in_the_cell": {"Ga": 18, "Se": 6, "Te": 79}, "structure": {"method": "A learned potential's quench, last relaxed in r²SCAN+rVV10 by our DFT code.", "cubic_cell_side_angstrom": 15.185, "positions_angstrom": {"Ga": [[7.66, 11.95, 3.89], [1.26, 12.62, 0.64], [1.39, 1.42, 15.06], [2.43, 3.4, 3.43], [5.65, 11.95, 7.1], [10.04, 13.18, 12.75], [4.09, 13.2, 3.64], [5.74, 3.8, 4.67], [10.55, 5.34, 14.98], [1.38, 1.76, 11.22], [5.41, 6.48, 6.88], [13.83, 4.43, 9.76], [13.6, 3.77, 13.21], [14.26, 6.76, 0.86], [4.87, 2.58, 1.43], [9.08, 2.61, 7.34], [4.01, 8.82, 8.89], [0.57, 9.8, 14.37]], "Se": [[12.92, 5.44, 11.69], [3.49, 7.96, 6.73], [4.38, 11.21, 9.01], [4.37, 1.95, 3.76], [4.76, 4.19, 6.79], [14.92, 10.84, 1.16]], "Te": [[13.42, 12.87, 7.58], [6.31, 13.42, 2.13], [12.0, 4.59, 7.69], [14.18, 8.56, 6.83], [11.59, 1.9, 3.36], [13.5, 9.2, 4.26], [10.15, 1.3, 10.54], [7.44, 2.4, 1.2], [2.6, 5.6, 10.31], [8.83, 13.66, 5.55], [11.0, 13.83, 10.39], [5.26, 2.31, 12.44], [1.71, 4.49, 5.67], [15.18, 14.47, 14.31], [8.09, 12.47, 7.96], [6.62, 3.4, 10.01], [14.23, 10.68, 12.2], [0.32, 7.01, 3.18], [1.91, 14.18, 2.67], [11.79, 7.49, 7.77], [2.54, 8.37, 11.05], [9.31, 3.8, 13.3], [3.56, 4.92, 1.5], [0.05, 13.17, 5.47], [11.06, 7.11, 3.24], [10.91, 13.66, 1.44], [7.79, 6.72, 5.69], [6.59, 6.7, 14.14], [5.92, 13.08, 12.68], [5.87, 6.97, 9.5], [8.54, 6.71, 12.1], [14.32, 4.89, 4.61], [9.52, 4.54, 9.12], [0.0, 13.59, 9.7], [9.2, 10.64, 12.37], [2.7, 11.32, 13.9], [4.66, 5.03, 12.95], [12.92, 13.09, 3.59], [3.41, 10.61, 3.64], [0.46, 5.88, 8.58], [11.55, 1.43, 7.6], [7.53, 1.05, 8.87], [8.37, 3.2, 4.85], [1.74, 1.5, 7.16], [12.31, 8.58, 1.11], [1.72, 10.79, 5.85], [11.93, 12.41, 14.41], [6.79, 10.98, 10.88], [5.43, 6.05, 3.25], [8.24, 8.44, 9.49], [9.07, 5.81, 1.91], [2.33, 14.02, 7.92], [10.75, 7.8, 14.02], [8.2, 9.4, 0.31], [8.44, 9.28, 6.68], [12.93, 4.44, 0.52], [13.4, 1.75, 5.39], [0.4, 2.52, 2.02], [3.14, 2.44, 9.39], [9.65, 10.62, 2.7], [7.62, 0.63, 3.38], [13.17, 0.43, 1.6], [0.67, 7.26, 14.1], [4.77, 14.77, 10.77], [6.03, 10.15, 5.13], [8.25, 14.82, 13.63], [0.99, 10.92, 10.24], [3.94, 0.83, 14.92], [4.49, 8.92, 13.95], [11.44, 11.15, 5.05], [14.24, 1.78, 9.98], [10.96, 10.62, 10.01], [5.63, 10.28, 0.92], [4.73, 14.16, 6.04], [12.82, 8.68, 10.55], [10.4, 1.53, 14.62], [12.53, 1.42, 12.46], [2.13, 14.54, 12.08], [1.08, 3.39, 13.28]]}}, "density": {"method": "The volume that VASP's r²SCAN+rVV10 gave after the learned potential's quench.", "known_error": "It was about 4% under the measured density in 32 chalcogenide glasses and films.", "g_per_cm3": 5.6}, "thermal_conductivity": {"method": "Calculated by the harmonic theory of Allen and Feldman, in r²SCAN+rVV10 without spin, by our plane-wave PAW DFT code. That relaxed the cell's atoms again at its volume, to 0.003 eV/Å, and found its force constants by perturbation theory, at 420 eV and Γ. They were interpolated to 4×4×4 wavevectors. The long-ranged forces of the Born charges are left out in this cell, where the filled and empty levels at that k-point, which may be a defect's, lie within 0.5 eV, and the levels there are smeared by 0.05 eV. A mode's diffusivity sums its couplings to the others by the heat flux, and we gave that sum's delta function a Gaussian's standard deviation of 0.28 meV, which is four spacings of the lower half of the modes. The modes have Bose–Einstein statistics, and the structure is frozen at every temperature. Anharmonicity, the long free paths of sound waves, any electrons' heat and a film's interfaces are left out.", "known_error": "It usually reads low, and it failed its check on changes. For about 35 chalcogenide glasses and films at room temperature, it gave a median of about 0.75 of the measured value, and 0.6 to 1.15 for eight in ten. Most bulk selenides read about 0.7, as did Ge₂Sb₂Te₅, the best-measured film, while one laboratory's films and two Te-rich glasses mostly read high. It followed the changes among bulk Ge–Ga–Se glasses, but among like tellurides it did worse than assuming none. Other temperatures are unchecked, and many such glasses soften or crystallise below 600 K.", "at_300_k_w_per_m_k": 0.14, "along_x_y_and_z_at_300_k_w_per_m_k": [0.133, 0.143, 0.144], "by_temperature_w_per_m_k": {"100 K": 0.132, "150 K": 0.137, "200 K": 0.139, "250 K": 0.14, "300 K": 0.14, "400 K": 0.141, "500 K": 0.141, "600 K": 0.141}}, "run_times": ["r²SCAN+rVV10 relaxation, perturbation theory and Allen–Feldman sums in our DFT code (103 atoms): 5,445 s on 16 vCPUs (AMD EPYC)."]}